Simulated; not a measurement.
{"formula": "Sr5Pd2Sn", "space_group": "I4/mcm", "property": "electric field gradients and quadrupole couplings", "method": {"name": "r²SCAN", "program": "our DFT code", "known_error": "These runs use our DFT code's usual PAW data, as the ground state did."}, "notes": ["The gradients are for atoms at rest. Vzz is the tensor's principal value of largest size. A coupling is the size of eQVzz/h, for the isotope's tabulated quadrupole moment Q (Stone, IAEA, INDC(NDS)-0833, 2021). A site's number counts its element's sites in the structure's order.", "Spin–orbit coupling is left out, which can move the gradients at and beside Sn. In our tests it moved some heavy elements' by next to nothing, and Bi's in Bi₂Se₃ by over half.", "The gradients are those of the magnetic state, whose order, uneven filling of the orbitals or slight distortion can give a site a gradient or an asymmetry that the structure's symmetry forbids. Where it makes a site's atoms differ, the largest is given. An NQR line leaves out the hyperfine field of that order, which would split it."], "caution": "Some of these results are doubtful; see the notes after them.", "values": {"sites": {"Sr1": {"Vzz_1e21_V_per_m2": 2.65, "asymmetry": 0.0, "isotope": "87Sr", "quadrupole_coupling_size_MHz": 19.6, "highest_NQR_line_MHz": 3.26}, "Sr2": {"Vzz_1e21_V_per_m2": 1.56, "asymmetry": 0.2, "isotope": "87Sr", "quadrupole_coupling_size_MHz": 11.5, "highest_NQR_line_MHz": 1.91}, "Pd": {"Vzz_1e21_V_per_m2": -7.01, "asymmetry": 0.04, "Vzz_axis": "at right angles to c (towards a neighbouring Pd)", "isotope": "105Pd", "quadrupole_coupling_size_MHz": 112, "highest_NQR_line_MHz": 33.5}, "Sn": {"Vzz_1e21_V_per_m2": 1.23, "asymmetry": 0.0}}}, "structure": {"cell": {"a": 8.348, "c": 15.323}, "sites": [["Sr", "4c", 0, 0, 0], ["Sr", "16l", 0.1707, 0.6707, 0.1372], ["Pd", "8h", 0.3813, 0.8813, 0], ["Sn", "4a", 0, 0, 0.25]], "relaxed_in": "r²SCAN", "starting_structure": "a calculated one from the Alexandria database"}, "ground_state": {"method": "r²SCAN", "program": "our DFT code", "energy_above_hull_meV_per_atom": 14, "magnetic_order": "ferromagnetic", "kind_of_order_is_decided_in_this_method": false}, "notes_on_the_results": {"notes": ["Among the atoms of Pd, Vzz lies along 2 different directions.", "The gradient at Pd is what is left of large parts that cancel. In our repeats of gradients over 0.3 × 10²¹ V/m² that passed our other checks, our DFT code's and VASP's sizes differed by over a quarter at 3 of 36 sites of Pd.", "At Sr1, Sr2 and Sn, a coarser mesh of k-points may change the gradient by up to a quarter, or by 0.04 × 10²¹ V/m² where it is small.", "The remaining notes are on the crystal's structure and ground state.", "The magnetic order is undecided, since no order with opposed spins was tried. DFT often gives a metal weak moments that the real one lacks, so this one's may not be real."]}, "run_times": {"this_property": ["Our DFT code, r²SCAN single point with electric field gradients (16 atoms, 432 k-points, spin-polarised): 62 s on 16 vCPUs (Intel Xeon).", "Our DFT code, r²SCAN single point with electric field gradients on a coarser k-mesh as a check (16 atoms, 200 k-points, spin-polarised): 2.6 min on 4 vCPUs (Intel Xeon).", "Together these used 27 vCPU-minutes."]}}